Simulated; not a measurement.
{"formula": "K2Cd(O2)(SeO4)2", "space_group": "P-1", "property": "relaxed structure and formation energy", "method": {"name": "r²SCAN", "program": "dft", "known_error": "On oxides and halides in our tests, it missed measured formation enthalpies by 0.07 eV per atom and volumes by 1% on average. Its competing phases and elements may have used any of our builds. Put on one zero, their energies agreed within 0.13 meV per atom in nine of ten, but about one magnetic run in fifty ended in another state."}, "notes": ["The hull is built from a list of measured and predicted phases of these elements, in the same method. Most of those were relaxed by a learned potential and then loosely by DFT, which in a few left the potential's cell as it was.", "A label such as O1 counts that element's sites, in the structure's order.", "The formation energy is relative to bcc K, hcp Cd, trigonal Se and O₂ molecules.", "Where the moments lie on non-metals, the gap in r²SCAN can be far narrower than a hybrid functional's.", "r²SCAN can choose the wrong magnetic order, or give one to a crystal that really has none."], "caution": "Some of these results are doubtful; see the notes after them.", "structure": {"cell": {"a": 5.25, "b": 6.93, "c": 7.323, "alpha": 75.01, "beta": 81.75, "gamma": 70.33}, "sites": [["K", "2i", 0.3382, 0.3268, 0.3258], ["Cd", "1a", 0, 0, 0], ["Se", "2i", 0.343, 0.2806, 0.8172], ["O", "2i", 0.0922, 0.9876, 0.4404], ["O", "2i", 0.1554, 0.262, 0.02], ["O", "2i", 0.2257, 0.5025, 0.6644], ["O", "2i", 0.336, 0.0812, 0.7345], ["O", "2i", 0.3489, 0.7336, 0.1396]], "relaxed_in": "r²SCAN", "before_relaxation": {"source": "a calculated one from the Alexandria database", "space_group": "P-1", "cell": {"a": 5.336, "b": 7.037, "c": 7.619, "alpha": 76.64, "beta": 82.67, "gamma": 70.89}, "sites": [["K", "2i", 0.3261, 0.3431, 0.3163], ["Cd", "1a", 0, 0, 0], ["Se", "2i", 0.3481, 0.2678, 0.8152], ["O", "2i", 0.0923, 0.9969, 0.4422], ["O", "2i", 0.1569, 0.2637, 0.0114], ["O", "2i", 0.2323, 0.4821, 0.6636], ["O", "2i", 0.337, 0.0613, 0.7441], ["O", "2i", 0.3443, 0.7412, 0.1441]]}}, "values": {"formation_energy_eV_per_atom": -1.107, "energy_above_hull_meV_per_atom": 17, "cohesive_energy_eV_per_atom": 3.52, "band_gap_eV": 2.39, "gap_is_direct": false, "least_direct_gap_eV": 2.48, "density_g_per_cm3": 3.49, "volume_Å3_per_atom": 16.12, "magnetic_order": "ferromagnetic", "kind_of_order_is_decided_in_this_method": false, "net_moment_μB_per_formula_unit": 2.0, "dimensions_of_bonding": 3, "is_polar": false, "nearest_neighbours_Å": {"O–O": 1.2, "Se–O": 1.63, "Cd–O": 2.26, "K–O": 2.75}, "neighbours": {"K": "9 O (8 at 2.75 to 3.04 and 1 at 3.43 Å) [2 more O at 3.61 to 3.63 Å]", "Cd": "6 O (2 at 2.26, 2 at 2.27 and 2 at 2.52 Å)", "Se": "4 O (1 at 1.63 and 3 at 1.66 Å) [SeO₄ tetrahedron, angles 104 to 114°]", "O1": "1 O at 1.20 Å and 2 K at 2.93 and 3.43 Å", "O2 and O5": "1 Se at 1.66 Å, 1 Cd at 2.26 to 2.27 Å (Se–O–Cd 99 to 133°) and 1 K at 2.75 to 2.81 Å", "O3": "1 Se at 1.63 Å and 3 K (1 at 2.79, 1 at 2.93 and 1 at 2.94 Å)", "O4": "1 Se at 1.66 Å, 1 Cd at 2.52 Å (Se–O–Cd 90°) and 2 K at 2.88 and 3.04 Å"}, "shortest_distances_of_other_pairs_Å": {"K–Se": 3.52}, "lowest_mixture_of_other_formulas": [{"formula": "K2SeO4", "space_group": "Pnma", "share_of_atoms": 0.467, "formation_energy_eV_per_atom": -1.55, "structure_is_from": "the Materials Project"}, {"formula": "CdSeO4", "space_group": "Cmcm", "share_of_atoms": 0.4, "formation_energy_eV_per_atom": -0.992, "structure_is_from": "the Materials Project"}, {"formula": "O2", "space_group": "C2/m", "share_of_atoms": 0.133, "formation_energy_eV_per_atom": -0.028, "structure_is_from": "the Materials Project"}], "energy_above_that_mixture_meV_per_atom": 17}, "notes_on_the_results": {"notes": ["DFT reaches this structure both by itself and after a learned potential has taken the relaxation's first steps. No distortion of lower symmetry was looked for, except any that an order of spins or orbitals brings, so the crystal may be unstable against one.", "The lowest orders that were compared lie within 1 meV per magnetic atom of each other, so in this method the crystal would order only below about 10 K, if at all, unless other pairs of spins couple more strongly.", "Through its 6 O, Cd shares edges with 2 Se, and corners with 2 Se. Through its 4 O, Se shares an edge with 1 Cd, and a corner with 1 Cd. That count leaves out K.", "The magnetic order is undecided, since the lowest states are too close to rank with confidence.", "The gap depends on the order: in r²SCAN and on the same k-points, another state, with opposed spins and no net moment, has a gap that is 0.06 eV wider.", "The band gap runs from the top of the valence bands at the zone-boundary point k = (0, 0.5, 0) in the majority spin to the bottom of the conduction bands at the zone-boundary point k = (0.5, 0, 0.5) in the other. The least direct gap within one spin lies at the zone-boundary point k = (0, 0.5, 0). Here k is in the reciprocal axes of the conventional cell."]}, "run_times": {"relaxation_and_ground_state": ["The learned potential PET-MAD, first guess at the structure, which DFT may not use (15 atoms): 9 s on 4 vCPUs (AMD EPYC).", "r²SCAN single point, 15 runs (spin-polarised): from 3 s (15 atoms, 48 k-points, light settings) to 50 s (30 atoms, 96 k-points) on 16 vCPUs, summing to 2.7 min.", "r²SCAN single point (15 atoms, 48 k-points, light settings): 14 s on 4 vCPUs (Intel Xeon).", "r²SCAN relaxation, 2 runs (15 atoms, spin-polarised, 8 steps): 14 s (24 k-points) and 31 s (48 k-points) on 16 vCPUs (Intel Xeon).", "r²SCAN single point with band energies, 2 runs (15 atoms, 192 k-points, spin-polarised): 19 s (bands at 15 k-points) and 46 s (bands at 155 k-points) on 16 vCPUs (Intel Xeon).", "Together these used 74 vCPU-minutes."]}}